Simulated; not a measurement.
{"material": "Ni₅Ga₃ on c-BN(110)", "family": "contacts to nitride semiconductors", "design": {"semiconductor": "c-BN", "face": "(110)", "contact": "Ni5Ga3"}, "name": "Ni₅Ga₃ on c-BN(110)", "semiconductor": "c-BN", "semiconductor_face": "(110)", "contact": "Ni5Ga3", "contact_structure": "relaxed from COD 1523251", "contact_space_group": "Cmmm", "spin": "none, so any magnetic order is left out", "terminating_element": null, "segregated_element": null, "method": "Periodic cells of alternating semiconductor and contact, each with two interfaces and its own orientation of the contact, which takes the strain. The learned potential PET-MAD chose each cell's endings and arrangement. Our DFT code then relaxed all but the semiconductor's middle in r²SCAN (PAW, 480 eV). A barrier joins r²SCAN's Fermi level to the bulk's HSE06 band edges through the electrostatic potential in that middle, with spin–orbit coupling in the valence edge. It and the interface energy are means of the cell's two interfaces. The interface energy is against the bulk semiconductor and the strained contact, whose strain energy is the learned potential's, at the chemical potentials given, which are in the middle of any range that is left free, and against the pure element for any added atoms. That with no reservoir has each cell at the potentials that favour it least, of those that the two crystals allow. A relaxation has settled once its forces are under 0.12 eV/Å and the next step promises under 0.03 eV, or once they are under 0.35 eV/Å and two steps have gained under 0.03 eV.", "check_against_measurements": {"summary": "This method failed its comparison with measurements on such contacts. Against published electron barriers of 13 contacts on GaN and AlN, it was 1.16 eV off (root mean square), though studies of n-type and p-type layers differ by more than that among themselves. Within one study, the difference between two contacts was 1.00 eV off, which is worse than the 0.42 eV of predicting none. AlGaN₂, BN, most compounds and interface energies are unchecked. That comparison came before the search was made to favour stoichiometric faces, and a rerun of most of its cases was still worse than predicting none. The calculated gaps of GaN and AlN are 3.15 and 5.61 eV, against a measured 3.43 (Liu et al., MRS Proceedings) and 6.02 (Physical Review B 82, 075208, 2010). So these values are this method's, and aren't known to be a real contact's.", "properties": {}}, "notes": ["every interface is clean and at 0 K; the search lets the outer 3 to 4 Å of each crystal mix, which for a reactive metal can take up most or all of the contact, as that may be only 11 Å thick", "the search is short and can miss the lowest arrangement, and the barriers have no image lowering or band bending", "the k-mesh is shifted to leave out the zone's centre, so states at a band's very edge aren't sampled; a negative barrier means that the Fermi level lies in the band, and its size is rough", "VASP supplied the band edges' small steps from the k-mesh to the true extrema, and the spin–orbit shift", "in choosing the cells, any more or less N than a stoichiometric face has was priced at whichever end of the semiconductor's range of chemical potentials favours it least"], "electron_barrier_eV": 3.02, "hole_barrier_eV": 2.76, "hse06_band_gap_eV": 5.78, "interface_energy_J_per_m2": 3.61, "interface_energy_with_no_reservoir_J_per_m2": 3.69, "values_are": "means over the cells", "cells_without_a_result": 0, "barrier_standard_error_eV": 0.19, "barrier_standard_error_is": "from the 0.27 eV by which such a contact's cells usually scatter", "chemical_potentials_against_the_elements_eV": {"B": -1.32, "N": -1.32, "Ni": -0.29, "Ga": -0.48}, "cells": [{"contact_face": "(110)", "contact_strains_percent": [2.2, -2.3], "area_angstrom2": 36.9, "formula": "B60Ga20N60Ni32", "electron_barrier_eV": 2.94, "hole_barrier_eV": 2.84, "interface_energy_J_per_m2": 3.58, "k_mesh": [4, 4, 1], "largest_force_eV_per_angstrom": 0.146, "relaxation_settled": true, "thickest_mixed_layer_angstrom": 0.0, "contact_atoms": 52, "contact_atoms_over_3.6_angstrom_from_the_semiconductors": 36, "structure_from_the_learned_potential": {"lattice_angstrom": [[5.11, 3.613, 0.0], [-5.11, 3.613, 0.0], [-1.323, -0.009, 36.12]], "species": ["Ni", "Ni", "Ni", "Ni", "Ga", "Ga", "Ni", "Ni", "Ga", "Ga", "Ni", "Ni", "N", "N", "N", "N", "B", "B", "B", "B", "N", "N", "N", "N", "B", "B", "B", "B", "N", "N", "N", "B", "B", "B", "B", "N", "N", "B", "B", "B", "N", "N", "B", "N", "B", "N", "B", "B", "B", "N", "N", "N", "N", "N", "N", "N", "B", "B", "B", "B", "N", "N", "N", "N", "B", "B", "B", "B", "N", "N", "N", "N", "B", "B", "B", "B", "N", "N", "N", "N", "B", "B", "B", "B", "N", "N", "N", "N", "B", "B", "B", "B", "N", "N", "N", "N", "B", "B", "B", "B", "B", "B", "N", "B", "N", "N", "N", "B", "N", "B", "N", "B", "N", "B", "B", "N", "B", "B", "B", "B", "N", "N", "N", "N", "B", "B", "B", "B", "N", "N", "N", "N", "Ni", "Ni", "Ga", "Ga", "Ni", "Ni", "Ga", "Ga", "Ni", "Ni", "Ni", "Ni", "Ga", "Ga", "Ni", "Ni", "Ga", "Ga", "Ni", "Ni", "Ni", "Ni", "Ga", "Ga", "Ni", "Ni", "Ni", "Ni", "Ga", "Ga", "Ni", "Ni", "Ga", "Ga", "Ni", "Ni", "Ni", "Ni", "Ga", "Ga"], "cartesian_positions_angstrom": [[2.724, 3.742, -13.716], [-2.386, 3.742, -13.716], [0.156, 0.161, -13.693], [0.156, 3.774, -13.693], [-1.074, 5.6, -12.57], [-1.074, 1.986, -12.57], [1.401, 5.585, -12.448], [1.401, 1.971, -12.447], [2.465, 3.793, -11.252], [-2.644, 3.792, -11.25], [-0.03, 0.351, -11.111], [-0.03, 3.968, -11.112], [-0.008, 2.707, -9.559], [-0.008, 6.319, -9.548], [2.555, 2.657, -9.565], [-2.548, 2.66, -9.557], [1.248, 1.888, -9.49], [1.254, 5.505, -9.489], [-1.254, 5.492, -9.472], [-1.249, 1.877, -9.479], [1.275, 4.493, -8.32], [1.273, 0.883, -8.317], [-1.276, 4.492, -8.305], [3.828, 4.495, -8.312], [-0.001, 3.607, -8.284], [-0.004, 0.002, -8.279], [-2.555, 3.606, -8.291], [2.557, 3.597, -8.296], [0.001, 6.314, -7.016], [0.002, 2.693, -7.02], [-2.552, 2.711, -7.02], [1.285, 1.802, -7.004], [1.284, 5.419, -7.009], [-1.279, 1.8, -7.005], [-1.276, 5.416, -7.003], [2.558, 2.707, -7.019], [1.279, 4.513, -5.75], [0.003, -0.006, -5.733], [0.006, 3.603, -5.739], [-2.553, 3.614, -5.733], [1.277, 0.898, -5.749], [-1.271, 4.507, -5.752], [2.558, 3.611, -5.732], [-1.274, 0.899, -5.748], [1.28, 5.42, -4.462], [2.552, 2.707, -4.468], [-1.275, 5.417, -4.466], [-1.279, 1.809, -4.461], [1.276, 1.802, -4.461], [-2.558, 2.715, -4.47], [0.001, 2.71, -4.468], [0.002, 6.324, -4.467], [1.278, 4.517, -3.194], [-1.278, 4.517, -3.194], [-1.278, 0.903, -3.194], [1.278, 0.903, -3.194], [-2.555, 3.613, -3.194], [0.0, 0.0, -3.194], [0.0, 3.613, -3.194], [2.555, 3.613, -3.194], [-2.555, 2.71, -1.916], [0.0, 6.323, -1.916], [0.0, 2.71, -1.916], [2.555, 2.71, -1.916], [-1.278, 5.42, -1.916], [1.278, 1.807, -1.916], [1.278, 5.42, -1.916], [-1.278, 1.807, -1.916], [-1.278, 4.517, -0.639], [1.278, 0.903, -0.639], [1.278, 4.517, -0.639], [-1.278, 0.903, -0.639], [-5.11, 3.613, -0.639], [2.555, 3.613, -0.639], [-2.555, 3.613, -0.639], [0.0, 3.613, -0.639], [0.0, 6.323, 0.639], [2.555, 2.71, 0.639], [-2.555, 2.71, 0.639], [0.0, 2.71, 0.639], [1.278, 1.807, 0.639], [-1.278, 1.807, 0.639], [-1.278, 5.42, 0.639], [1.278, 5.42, 0.639], [1.278, 0.903, 1.916], [-1.278, 0.903, 1.916], [-1.278, 4.517, 1.916], [1.278, 4.517, 1.916], [2.555, 3.613, 1.916], [0.0, 3.613, 1.916], [-5.11, 3.613, 1.916], [-2.555, 3.613, 1.916], [2.555, 2.71, 3.194], [0.0, 2.71, 3.194], [0.0, 6.323, 3.194], [-2.555, 2.71, 3.194], [-1.278, 1.807, 3.194], [1.278, 5.42, 3.194], [1.278, 1.807, 3.194], [-1.278, 5.42, 3.194], [-2.55, 3.613, 4.463], [-0.003, 3.616, 4.458], [1.276, 4.517, 4.468], [0.003, 0.002, 4.459], [-1.276, 0.903, 4.47], [1.281, 0.905, 4.471], [-1.278, 4.525, 4.477], [2.556, 3.616, 4.46], [-2.549, 2.698, 5.746], [-1.273, 1.799, 5.734], [-0.0, 6.315, 5.738], [1.28, 5.418, 5.727], [-0.002, 2.707, 5.74], [1.278, 1.806, 5.731], [-1.28, 5.422, 5.739], [2.553, 2.708, 5.743], [-0.006, 3.606, 7.018], [0.004, -0.013, 7.015], [-2.56, 3.598, 7.016], [2.555, 3.599, 7.019], [1.274, 0.881, 7.032], [1.273, 4.489, 7.024], [-1.272, 0.876, 7.045], [-1.282, 4.497, 7.046], [1.255, 1.87, 8.208], [1.246, 5.484, 8.198], [-1.251, 1.884, 8.22], [-1.254, 5.495, 8.224], [0.011, 2.694, 8.284], [-2.562, 2.654, 8.28], [0.002, 6.31, 8.285], [2.552, 2.658, 8.285], [0.034, 3.966, 9.835], [0.033, 0.353, 9.836], [-2.458, 3.786, 9.974], [2.652, 3.788, 9.975], [-1.398, 5.582, 11.165], [-1.398, 1.969, 11.165], [1.077, 1.981, 11.294], [1.077, 5.594, 11.294], [-0.154, 3.768, 12.417], [-0.154, 0.155, 12.417], [-2.722, 3.738, 12.437], [2.388, 3.738, 12.437], [-1.4, 5.561, 13.569], [-1.4, 1.948, 13.57], [1.086, 1.94, 13.783], [1.086, 5.553, 13.783], [2.145, 3.751, 14.928], [-2.965, 3.751, 14.928], [-0.402, 3.75, 14.923], [4.708, 3.75, 14.923], [-1.903, 5.557, 16.067], [-1.903, 1.944, 16.068], [0.581, 1.944, 16.315], [0.581, 5.558, 16.315], [1.896, 3.751, 17.421], [-3.214, 3.751, 17.421], [-0.66, 3.75, 17.423], [4.45, 3.75, 17.423], [-1.9, 5.557, 18.529], [-1.9, 1.944, 18.53], [0.585, 1.943, 18.776], [0.585, 5.556, 18.776], [1.648, 3.749, 19.914], [-3.462, 3.749, 19.914], [-0.918, 3.749, 19.923], [4.192, 3.749, 19.923], [2.705, 1.938, 21.061], [-2.405, 1.938, 21.061], [0.081, 1.946, 21.273], [0.081, 5.559, 21.273]]}, "structure_relaxed_in_r2scan": {"lattice_angstrom": [[5.11, 3.613, 0.0], [-5.11, 3.613, 0.0], [-1.272, -0.007, 36.107]], "species": ["Ni", "Ni", "Ni", "Ni", "Ga", "Ga", "Ni", "Ni", "Ga", "Ga", "Ni", "Ni", "N", "N", "N", "N", "B", "B", "B", "B", "N", "N", "N", "N", "B", "B", "B", "B", "N", "N", "N", "B", "B", "B", "B", "N", "N", "B", "B", "B", "N", "N", "B", "N", "B", "N", "B", "B", "B", "N", "N", "N", "N", "N", "N", "N", "B", "B", "B", "B", "N", "N", "N", "N", "B", "B", "B", "B", "N", "N", "N", "N", "B", "B", "B", "B", "N", "N", "N", "N", "B", "B", "B", "B", "N", "N", "N", "N", "B", "B", "B", "B", "N", "N", "N", "N", "B", "B", "B", "B", "B", "B", "N", "B", "N", "N", "N", "B", "N", "B", "N", "B", "N", "B", "B", "N", "B", "B", "B", "B", "N", "N", "N", "N", "B", "B", "B", "B", "N", "N", "N", "N", "Ni", "Ni", "Ga", "Ga", "Ni", "Ni", "Ga", "Ga", "Ni", "Ni", "Ni", "Ni", "Ga", "Ga", "Ni", "Ni", "Ga", "Ga", "Ni", "Ni", "Ni", "Ni", "Ga", "Ga", "Ni", "Ni", "Ni", "Ni", "Ga", "Ga", "Ni", "Ni", "Ga", "Ga", "Ni", "Ni", "Ni", "Ni", "Ga", "Ga"], "cartesian_positions_angstrom": [[2.754, 3.761, -13.68], [-2.356, 3.761, -13.68], [0.169, 0.18, -13.706], [0.169, 3.793, -13.706], [-1.051, 5.613, -12.555], [-1.051, 2.0, -12.555], [1.408, 5.606, -12.412], [1.408, 1.993, -12.412], [2.472, 3.827, -11.206], [-2.638, 3.827, -11.206], [-0.037, 0.289, -11.167], [-0.037, 3.902, -11.167], [-0.005, 2.712, -9.558], [-0.004, 6.327, -9.558], [2.56, 2.673, -9.547], [-2.551, 2.674, -9.547], [1.255, 1.879, -9.542], [1.255, 5.491, -9.541], [-1.25, 5.494, -9.498], [-1.252, 1.88, -9.498], [1.273, 4.513, -8.318], [1.274, 0.9, -8.32], [-1.276, 4.513, -8.306], [3.834, 4.513, -8.305], [0.0, 3.623, -8.31], [0.001, 0.011, -8.308], [-2.556, 3.616, -8.304], [2.554, 3.616, -8.304], [-0.002, 6.326, -7.018], [0.001, 2.716, -7.017], [-2.556, 2.714, -7.017], [1.276, 1.814, -7.024], [1.276, 5.428, -7.024], [-1.277, 1.816, -7.016], [-1.281, 5.428, -7.016], [2.552, 2.716, -7.016], [1.276, 4.522, -5.749], [-0.001, 0.003, -5.747], [0.001, 3.617, -5.744], [-2.558, 3.618, -5.746], [1.275, 0.908, -5.748], [-1.279, 4.519, -5.746], [2.553, 3.618, -5.744], [-1.279, 0.907, -5.745], [1.277, 5.422, -4.468], [2.556, 2.712, -4.47], [-1.277, 5.422, -4.468], [-1.278, 1.81, -4.467], [1.278, 1.81, -4.468], [-2.556, 2.713, -4.471], [-0.001, 2.711, -4.469], [-0.0, 6.326, -4.47], [1.278, 4.517, -3.194], [-1.278, 4.517, -3.194], [-1.278, 0.903, -3.194], [1.278, 0.903, -3.194], [-2.555, 3.613, -3.194], [0.0, 0.0, -3.194], [0.0, 3.613, -3.194], [2.555, 3.613, -3.194], [-2.555, 2.71, -1.916], [0.0, 6.323, -1.916], [0.0, 2.71, -1.916], [2.555, 2.71, -1.916], [-1.278, 5.42, -1.916], [1.278, 1.807, -1.916], [1.278, 5.42, -1.916], [-1.278, 1.807, -1.916], [-1.278, 4.517, -0.639], [1.278, 0.903, -0.639], [1.278, 4.517, -0.639], [-1.278, 0.903, -0.639], [-5.11, 3.613, -0.639], [2.555, 3.613, -0.639], [-2.555, 3.613, -0.639], [0.0, 3.613, -0.639], [0.0, 6.323, 0.639], [2.555, 2.71, 0.639], [-2.555, 2.71, 0.639], [0.0, 2.71, 0.639], [1.278, 1.807, 0.639], [-1.278, 1.807, 0.639], [-1.278, 5.42, 0.639], [1.278, 5.42, 0.639], [1.278, 0.903, 1.916], [-1.278, 0.903, 1.916], [-1.278, 4.517, 1.916], [1.278, 4.517, 1.916], [2.555, 3.613, 1.916], [0.0, 3.613, 1.916], [-5.11, 3.613, 1.916], [-2.555, 3.613, 1.916], [2.555, 2.71, 3.194], [0.0, 2.71, 3.194], [0.0, 6.323, 3.194], [-2.555, 2.71, 3.194], [-1.278, 1.807, 3.194], [1.278, 5.42, 3.194], [1.278, 1.807, 3.194], [-1.278, 5.42, 3.194], [-2.555, 3.612, 4.47], [-0.005, 3.614, 4.469], [1.275, 4.514, 4.47], [0.003, -0.001, 4.47], [-1.275, 0.901, 4.472], [1.279, 0.905, 4.471], [-1.281, 4.518, 4.474], [2.555, 3.615, 4.468], [-2.554, 2.709, 5.741], [-1.275, 1.809, 5.748], [-0.004, 6.325, 5.744], [1.275, 5.426, 5.738], [-0.001, 2.713, 5.742], [1.277, 1.814, 5.742], [-1.28, 5.424, 5.75], [2.554, 2.715, 5.743], [-0.006, 3.622, 7.033], [0.001, 0.011, 7.032], [-2.555, 3.608, 7.029], [2.553, 3.615, 7.031], [1.28, 0.898, 7.031], [1.272, 4.509, 7.028], [-1.276, 0.896, 7.043], [-1.28, 4.51, 7.044], [1.252, 1.877, 8.223], [1.251, 5.489, 8.22], [-1.253, 1.875, 8.266], [-1.254, 5.489, 8.266], [0.006, 2.711, 8.282], [-2.559, 2.666, 8.272], [0.006, 6.325, 8.28], [2.552, 2.669, 8.272], [0.035, 3.897, 9.892], [0.037, 0.285, 9.891], [-2.473, 3.823, 9.93], [2.638, 3.822, 9.931], [-1.41, 5.602, 11.136], [-1.41, 1.988, 11.136], [1.048, 1.995, 11.28], [1.048, 5.608, 11.279], [-0.174, 3.788, 12.431], [-0.174, 0.174, 12.431], [-2.758, 3.756, 12.404], [2.352, 3.756, 12.404], [-1.405, 5.582, 13.541], [-1.405, 1.968, 13.54], [1.089, 1.967, 13.761], [1.089, 5.58, 13.761], [2.148, 3.774, 14.914], [-2.962, 3.774, 14.914], [-0.393, 3.774, 14.916], [4.717, 3.774, 14.916], [-1.892, 5.578, 16.049], [-1.892, 1.965, 16.049], [0.588, 1.966, 16.319], [0.588, 5.579, 16.319], [1.914, 3.774, 17.416], [-3.196, 3.774, 17.416], [-0.641, 3.77, 17.416], [4.469, 3.77, 17.416], [-1.869, 5.579, 18.513], [-1.869, 1.966, 18.513], [0.611, 1.964, 18.783], [0.611, 5.578, 18.783], [1.682, 3.774, 19.917], [-3.428, 3.774, 19.917], [-0.887, 3.773, 19.915], [4.223, 3.773, 19.915], [2.743, 1.966, 21.07], [-2.367, 1.966, 21.07], [0.126, 1.967, 21.291], [0.126, 5.58, 21.291]]}}, {"contact_face": "(201)", "contact_strains_percent": [2.5, -2.9], "area_angstrom2": 36.9, "formula": "B60Ga17N60Ni27", "electron_barrier_eV": 3.1, "hole_barrier_eV": 2.68, "interface_energy_J_per_m2": 3.63, "k_mesh": [4, 4, 1], "largest_force_eV_per_angstrom": 0.287, "relaxation_settled": true, "thickest_mixed_layer_angstrom": 0.0, "contact_atoms": 44, "contact_atoms_over_3.6_angstrom_from_the_semiconductors": 28, "structure_from_the_learned_potential": {"lattice_angstrom": [[5.11, 3.613, 0.0], [-5.11, 3.613, 0.0], [-3.676, 0.008, 33.628]], "species": ["Ni", "Ni", "Ga", "Ga", "Ni", "Ni", "Ga", "Ni", "Ga", "Ga", "Ni", "Ni", "N", "N", "N", "N", "B", "B", "B", "B", "N", "N", "N", "B", "N", "B", "B", "B", "N", "N", "N", "B", "N", "B", "B", "B", "B", "N", "B", "N", "B", "N", "B", "N", "B", "B", "B", "N", "B", "N", "N", "N", "N", "N", "N", "N", "B", "B", "B", "B", "N", "N", "N", "N", "B", "B", "B", "B", "N", "N", "N", "N", "B", "B", "B", "B", "N", "N", "N", "N", "B", "B", "B", "B", "N", "N", "N", "N", "B", "B", "B", "B", "N", "N", "N", "N", "B", "B", "B", "B", "B", "B", "B", "B", "N", "N", "N", "N", "N", "B", "N", "N", "B", "N", "B", "B", "B", "B", "B", "B", "N", "N", "N", "N", "B", "B", "B", "B", "N", "N", "N", "N", "Ni", "Ni", "Ga", "Ga", "Ni", "Ga", "Ni", "Ni", "Ga", "Ga", "Ni", "Ni", "Ni", "Ga", "Ni", "Ni", "Ni", "Ni", "Ga", "Ga", "Ni", "Ga", "Ni", "Ni", "Ni", "Ni", "Ga", "Ga", "Ni", "Ga", "Ni", "Ni"], "cartesian_positions_angstrom": [[-2.371, 3.703, -13.76], [2.776, 3.697, -13.703], [0.184, 3.524, -13.693], [0.187, 0.314, -13.687], [1.255, 5.527, -12.62], [-1.211, 1.951, -12.486], [-1.19, 5.527, -12.425], [1.436, 1.922, -12.4], [-2.637, 3.594, -11.328], [2.528, 3.902, -11.265], [0.055, 3.894, -11.128], [-0.025, 0.369, -11.083], [-0.007, 2.706, -9.548], [2.56, 2.658, -9.566], [-2.554, 2.649, -9.549], [0.0, 6.315, -9.551], [-1.247, 1.857, -9.516], [1.251, 1.894, -9.512], [1.249, 5.482, -9.495], [-1.253, 5.521, -9.447], [1.272, 0.891, -8.33], [-1.281, 4.492, -8.317], [1.27, 4.494, -8.315], [-2.564, 3.601, -8.295], [-1.282, 0.882, -8.307], [-0.001, 3.61, -8.279], [2.549, 3.6, -8.297], [-0.001, -0.003, -8.283], [-2.557, 2.712, -7.016], [2.554, 2.716, -7.018], [-0.004, 2.705, -7.016], [1.278, 1.81, -7.007], [-0.002, 6.326, -7.007], [-1.28, 1.808, -7.001], [1.274, 5.425, -7.008], [-1.277, 5.426, -6.999], [0.009, 3.609, -5.734], [1.279, 0.896, -5.749], [-2.551, 3.612, -5.733], [-1.275, 0.897, -5.747], [0.001, -0.002, -5.728], [-1.273, 4.508, -5.75], [2.563, 3.612, -5.73], [1.287, 4.517, -5.747], [1.284, 1.81, -4.468], [1.281, 5.423, -4.461], [-1.272, 1.808, -4.469], [0.004, 2.707, -4.465], [-1.272, 5.421, -4.468], [0.004, 6.321, -4.466], [-2.551, 2.706, -4.471], [2.561, 2.708, -4.47], [1.278, 4.517, -3.194], [-1.278, 4.517, -3.194], [-1.278, 0.903, -3.194], [1.278, 0.903, -3.194], [-2.555, 3.613, -3.194], [0.0, 0.0, -3.194], [0.0, 3.613, -3.194], [2.555, 3.613, -3.194], [-2.555, 2.71, -1.916], [0.0, 6.323, -1.916], [0.0, 2.71, -1.916], [2.555, 2.71, -1.916], [-1.278, 5.42, -1.916], [1.278, 1.807, -1.916], [1.278, 5.42, -1.916], [-1.278, 1.807, -1.916], [-1.278, 4.517, -0.639], [1.278, 0.903, -0.639], [1.278, 4.517, -0.639], [-1.278, 0.903, -0.639], [-5.11, 3.613, -0.639], [2.555, 3.613, -0.639], [-2.555, 3.613, -0.639], [0.0, 3.613, -0.639], [0.0, 6.323, 0.639], [2.555, 2.71, 0.639], [-2.555, 2.71, 0.639], [0.0, 2.71, 0.639], [1.278, 1.807, 0.639], [-1.278, 1.807, 0.639], [-1.278, 5.42, 0.639], [1.278, 5.42, 0.639], [1.278, 0.903, 1.916], [-1.278, 0.903, 1.916], [-1.278, 4.517, 1.916], [1.278, 4.517, 1.916], [2.555, 3.613, 1.916], [0.0, 3.613, 1.916], [-5.11, 3.613, 1.916], [-2.555, 3.613, 1.916], [2.555, 2.71, 3.194], [0.0, 2.71, 3.194], [0.0, 6.323, 3.194], [-2.555, 2.71, 3.194], [-1.278, 1.807, 3.194], [1.278, 5.42, 3.194], [1.278, 1.807, 3.194], [-1.278, 5.42, 3.194], [0.003, -0.001, 4.464], [2.548, 3.615, 4.461], [-0.005, 3.611, 4.464], [-2.549, 3.609, 4.468], [-1.281, 0.895, 4.475], [1.283, 0.896, 4.475], [-1.279, 4.518, 4.48], [1.27, 4.517, 4.482], [-0.006, 6.32, 5.743], [1.275, 1.81, 5.727], [2.545, 2.708, 5.734], [0.001, 2.708, 5.74], [-1.274, 1.81, 5.732], [-2.549, 2.71, 5.75], [-1.287, 5.43, 5.739], [1.28, 5.431, 5.742], [2.548, 3.61, 6.999], [0.002, -0.002, 7.014], [-0.006, 3.611, 7.012], [-2.552, 3.605, 7.029], [-1.277, 0.877, 7.029], [1.267, 4.498, 7.035], [1.276, 0.891, 7.044], [-1.277, 4.504, 7.046], [1.254, 1.916, 8.173], [-1.238, 1.866, 8.21], [-1.259, 5.504, 8.23], [1.24, 5.475, 8.244], [-2.551, 2.639, 8.274], [0.002, 2.706, 8.277], [-0.004, 6.314, 8.278], [2.55, 2.671, 8.27], [0.033, 3.992, 9.799], [-0.05, 0.302, 9.834], [2.592, 3.907, 9.976], [-2.459, 3.605, 10.038], [-1.428, 5.548, 11.109], [1.2, 1.92, 11.137], [1.221, 5.575, 11.192], [-1.248, 1.925, 11.328], [-0.178, 3.938, 12.396], [4.936, 3.534, 12.402], [2.342, 3.707, 12.413], [-2.732, 3.713, 12.47], [0.84, 1.916, 13.553], [-1.592, 1.908, 13.695], [-1.58, 5.543, 13.678], [1.076, 5.526, 13.799], [4.679, 3.728, 14.918], [-0.44, 3.728, 14.909], [2.118, 3.505, 14.921], [-2.99, 3.954, 14.929], [-1.957, 1.923, 16.057], [0.723, 5.529, 16.169], [0.722, 1.926, 16.169], [-1.708, 5.536, 16.281], [1.884, 3.727, 17.428], [-3.236, 3.726, 17.419], [-0.672, 3.504, 17.417], [4.435, 3.953, 17.409], [0.368, 5.526, 18.537], [-2.072, 5.52, 18.643], [-2.086, 1.929, 18.659], [0.605, 1.914, 18.786]]}, "structure_relaxed_in_r2scan": {"lattice_angstrom": [[5.11, 3.613, 0.0], [-5.11, 3.613, 0.0], [-3.593, -0.02, 33.654]], "species": ["Ni", "Ni", "Ga", "Ga", "Ni", "Ni", "Ga", "Ni", "Ga", "Ga", "Ni", "Ni", "N", "N", "N", "N", "B", "B", "B", "B", "N", "N", "N", "B", "N", "B", "B", "B", "N", "N", "N", "B", "N", "B", "B", "B", "B", "N", "B", "N", "B", "N", "B", "N", "B", "B", "B", "N", "B", "N", "N", "N", "N", "N", "N", "N", "B", "B", "B", "B", "N", "N", "N", "N", "B", "B", "B", "B", "N", "N", "N", "N", "B", "B", "B", "B", "N", "N", "N", "N", "B", "B", "B", "B", "N", "N", "N", "N", "B", "B", "B", "B", "N", "N", "N", "N", "B", "B", "B", "B", "B", "B", "B", "B", "N", "N", "N", "N", "N", "B", "N", "N", "B", "N", "B", "B", "B", "B", "B", "B", "N", "N", "N", "N", "B", "B", "B", "B", "N", "N", "N", "N", "Ni", "Ni", "Ga", "Ga", "Ni", "Ga", "Ni", "Ni", "Ga", "Ga", "Ni", "Ni", "Ni", "Ga", "Ni", "Ni", "Ni", "Ni", "Ga", "Ga", "Ni", "Ga", "Ni", "Ni", "Ni", "Ni", "Ga", "Ga", "Ni", "Ga", "Ni", "Ni"], "cartesian_positions_angstrom": [[-2.391, 3.777, -13.76], [2.76, 3.764, -13.686], [0.165, 3.568, -13.674], [0.162, 0.387, -13.676], [1.236, 5.601, -12.629], [-1.23, 2.027, -12.468], [-1.191, 5.578, -12.4], [1.448, 1.972, -12.404], [-2.661, 3.66, -11.29], [2.506, 3.966, -11.213], [0.056, 3.938, -11.138], [-0.063, 0.365, -11.124], [-0.0, 2.725, -9.558], [2.555, 2.674, -9.559], [-2.564, 2.662, -9.556], [-0.008, 6.331, -9.551], [-1.245, 1.868, -9.553], [1.25, 1.899, -9.541], [1.237, 5.472, -9.531], [-1.26, 5.537, -9.466], [1.276, 0.903, -8.333], [-1.282, 4.512, -8.322], [1.274, 4.504, -8.312], [-2.563, 3.61, -8.318], [-1.277, 0.896, -8.319], [-0.002, 3.618, -8.307], [2.555, 3.611, -8.307], [0.001, 0.012, -8.306], [-2.555, 2.72, -7.021], [2.556, 2.716, -7.015], [-0.006, 2.71, -7.016], [1.277, 1.814, -7.026], [0.003, 6.328, -7.01], [-1.284, 1.809, -7.031], [1.282, 5.424, -7.026], [-1.278, 5.426, -7.012], [0.006, 3.616, -5.749], [1.28, 0.905, -5.747], [-2.551, 3.618, -5.75], [-1.28, 0.909, -5.747], [-0.003, 0.004, -5.741], [-1.272, 4.517, -5.742], [2.557, 3.617, -5.744], [1.282, 4.522, -5.743], [1.278, 1.811, -4.468], [1.281, 5.425, -4.466], [-1.272, 1.809, -4.469], [0.002, 2.716, -4.471], [-1.278, 5.424, -4.467], [0.001, 6.323, -4.465], [-2.549, 2.713, -4.474], [2.555, 2.712, -4.469], [1.278, 4.517, -3.194], [-1.278, 4.517, -3.194], [-1.278, 0.903, -3.194], [1.278, 0.903, -3.194], [-2.555, 3.613, -3.194], [0.0, 0.0, -3.194], [0.0, 3.613, -3.194], [2.555, 3.613, -3.194], [-2.555, 2.71, -1.916], [0.0, 6.323, -1.916], [0.0, 2.71, -1.916], [2.555, 2.71, -1.916], [-1.278, 5.42, -1.916], [1.278, 1.807, -1.916], [1.278, 5.42, -1.916], [-1.278, 1.807, -1.916], [-1.278, 4.517, -0.639], [1.278, 0.903, -0.639], [1.278, 4.517, -0.639], [-1.278, 0.903, -0.639], [-5.11, 3.613, -0.639], [2.555, 3.613, -0.639], [-2.555, 3.613, -0.639], [0.0, 3.613, -0.639], [0.0, 6.323, 0.639], [2.555, 2.71, 0.639], [-2.555, 2.71, 0.639], [0.0, 2.71, 0.639], [1.278, 1.807, 0.639], [-1.278, 1.807, 0.639], [-1.278, 5.42, 0.639], [1.278, 5.42, 0.639], [1.278, 0.903, 1.916], [-1.278, 0.903, 1.916], [-1.278, 4.517, 1.916], [1.278, 4.517, 1.916], [2.555, 3.613, 1.916], [0.0, 3.613, 1.916], [-5.11, 3.613, 1.916], [-2.555, 3.613, 1.916], [2.555, 2.71, 3.194], [0.0, 2.71, 3.194], [0.0, 6.323, 3.194], [-2.555, 2.71, 3.194], [-1.278, 1.807, 3.194], [1.278, 5.42, 3.194], [1.278, 1.807, 3.194], [-1.278, 5.42, 3.194], [-0.003, -0.003, 4.473], [2.553, 3.61, 4.472], [0.004, 3.614, 4.47], [-2.554, 3.612, 4.473], [-1.281, 0.904, 4.472], [1.277, 0.901, 4.471], [-1.277, 4.516, 4.476], [1.28, 4.521, 4.475], [0.001, 6.322, 5.742], [1.273, 1.812, 5.738], [2.548, 2.71, 5.744], [0.0, 2.715, 5.74], [-1.275, 1.812, 5.749], [-2.55, 2.716, 5.749], [-1.28, 5.43, 5.75], [1.281, 5.43, 5.752], [2.554, 3.612, 7.031], [-0.0, 0.003, 7.029], [-0.002, 3.627, 7.03], [-2.551, 3.606, 7.047], [-1.274, 0.892, 7.032], [1.276, 4.512, 7.035], [1.279, 0.894, 7.04], [-1.279, 4.512, 7.048], [1.259, 1.915, 8.186], [-1.243, 1.851, 8.258], [-1.259, 5.505, 8.261], [1.244, 5.478, 8.275], [-2.548, 2.662, 8.287], [0.006, 2.708, 8.27], [-0.005, 6.332, 8.278], [2.549, 2.676, 8.284], [0.059, 3.966, 9.85], [-0.062, 0.313, 9.865], [2.599, 3.958, 9.941], [-2.452, 3.651, 10.02], [-1.454, 5.574, 11.128], [1.186, 1.953, 11.126], [1.224, 5.628, 11.193], [-1.241, 1.975, 11.355], [-0.171, 3.987, 12.401], [4.936, 3.554, 12.4], [2.341, 3.75, 12.411], [-2.728, 3.763, 12.486], [0.851, 1.952, 13.56], [-1.579, 1.945, 13.703], [-1.56, 5.584, 13.696], [1.095, 5.565, 13.807], [4.706, 3.758, 14.936], [-0.41, 3.763, 14.93], [2.14, 3.529, 14.933], [-2.968, 4.006, 14.946], [-1.934, 1.957, 16.07], [0.75, 5.559, 16.189], [0.75, 1.963, 16.189], [-1.677, 5.571, 16.307], [1.911, 3.761, 17.448], [-3.205, 3.756, 17.442], [-0.638, 3.527, 17.446], [4.468, 4.004, 17.432], [0.409, 5.561, 18.572], [-2.029, 5.554, 18.675], [-2.046, 1.967, 18.682], [0.652, 1.948, 18.818]]}}], "notes_on_the_results": {"notes": ["the search could add or remove atoms at the chemical potentials given, as if from a reservoir, and the interface energy includes what that gained; had the two crystals been their only source, with pure elements left over, the same cells would give 3.69 J/m², or less if those elements reacted in turn"]}, "run_times": ["structure search with the learned potential PET-MAD, 3 runs (164 to 245 atoms): 1,038 to 1,570 s each on 16 vCPUs (AMD EPYC).", "r²SCAN relaxation in our DFT code, 2 runs (164 to 172 atoms): 577 to 599 s each on 16 vCPUs (Intel Xeon).", "r²SCAN single point in our DFT code (172 atoms): 1,166 s on 16 vCPUs (Intel Xeon).", "r²SCAN single point in our DFT code (164 atoms): 109 s on 16 vCPUs (Intel Xeon)."]}